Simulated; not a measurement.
{"formula": "Ba2ScBi2", "space_group": "Ibam", "property": "band gap", "method": {"name": "HSE06, without phonons or spin–orbit coupling", "program": "dft", "known_error": "In our tests HSE06 closed several narrow gaps, of up to 0.3 eV, and an optical one of 0.75 eV. A zero can also be false where the real crystal has a lower symmetry."}, "notes": ["The run keeps the crystal's symmetry, so it could miss a gap that needs orbitals or charges to order.", "The remaining notes are on the crystal's structure and ground state.", "r²SCAN+rVV10 can give a metal moments that are too large, or that the real one lacks, and can choose the wrong order."], "caution": "The crystal's structure or ground state is in some doubt; see the notes after the results.", "values": {"band_gap_eV": 0.0, "sizes_of_the_largest_moments_within_atomic_spheres_μB": {"Sc": 0.53}}, "structure": {"cell": {"a": 7.707, "b": 14.613, "c": 7.085}, "sites": [["Ba", "8j", 0.1814, 0.3553, 0], ["Sc", "4a", 0, 0, 0.25], ["Bi", "8j", 0.2203, 0.1131, 0]], "relaxed_in": "r²SCAN+rVV10", "starting_structure": "a calculated one from the Alexandria database"}, "ground_state": {"method": "r²SCAN+rVV10", "program": "dft", "energy_above_hull_meV_per_atom": 38, "band_gap_eV": 0.0, "band_gap_with_spin_orbit_eV": 0.0, "magnetic_order": "antiferromagnetic", "kind_of_order_is_decided_in_this_method": false}, "notes_on_the_results": {"notes": ["The valence and conduction bands overlap, by at least 0.07 eV.", "The remaining notes are on the crystal's structure and ground state.", "The magnetic order is undecided, since the lowest states are too close to rank with confidence."]}, "run_times": {"this_property": ["HSE06 single point with band energies (20 atoms, 12 k-points, bands at 9 k-points, spin-polarised): 63 s on 32 vCPUs (AMD EPYC)."]}}